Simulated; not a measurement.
{"material": "amorphous SiO₂/largely crystalline HfO₂ with an oxide layer of 75% Tc and 25% Ge", "family": "dipole layers between amorphous silica and largely crystalline hafnia", "design": {"dopant": "Ge", "codopant": "Tc", "share": 75}, "added_cations_1e14_per_cm2": {"Ge": 1.81, "Tc": 5.44}, "method": "Learned potentials made this structure. NEP89 quenched the two films, and PET-MAD relaxed them, and then, with every mass set to 25 u, melted the middle of the stack at 5000 K, held it at 3200 K for 4.5 ps, cooled it to 1400 K in 9 ps and then to 100 K, and relaxed it. r²SCAN at 500 eV (PAW, Γ point, dipole correction) then relaxed it for up to 12 steps, towards 0.12 eV/Å. Atoms tagged 0 stayed where the potentials put them, and those tagged 2 moved as one body. The undoped stacks' and crystalline oxides' values were calculated beforehand in the DFT code, with the same PAW files. A threshold shift is the vacuum step of a blank, which is the same stack with a layer of HfO₂, less this stack's. In trials with Tc alone, no chain of bonds joined the silica to the hafnia in 8 of 11 cells. The shift of such a cell is that of two separate faces with the oxide between them, and not of a bonded gate stack.", "check_against_measurements": "This method missed its check: for six elements, differences between mean shifts were 0.32 V off, where 0.25 was allowed and predicting no change gives 0.44. That supports a large change's direction, and not its size. The other quantities are unchecked. No measured shift was compared for Ge. No measured shift was compared for Tc.", "limits": "There is no silicon channel, gate metal or fixed charge, and the layer was put at the interface by hand. The potentials have no explicit long-range electrostatics. PET-MAD's energies favour large dipoles more than r²SCAN's do, so it probably exaggerates differences between layers. The slab's free faces can set its gap. The melt's height is fixed by an assumed volume for each oxide, which the added thickness mostly repeats.", "note": "This is one small glass. Its step scatters from glass to glass by 0.6 to 1.2 V, depending on the layer, so only the mean of many is a prediction. A state's shares are as the DFT code divides it among the atoms, and another division would give other shares.", "zero_of_the_shifts": "The blank only adds HfO₂ to HfO₂, which should shift nothing, yet its vacuum step lies 0.26 ± 0.05 V from that of the stack with no layer, for an unknown cause. So the zero of these shifts is unsure by about that much, and those from the blank were mostly more negative than the measured ones.", "r2SCAN": {"vacuum_step_hafnia_less_silica_eV": -1.76, "slab_gap_eV": 1.365, "highest_filled_state_shares": {"Si": 0.0, "O": 0.95, "Hf": 0.05, "Ge": 0.0, "Tc": 0.0}, "lowest_empty_state_shares": {"Si": 0.0, "O": 0.48, "Hf": 0.02, "Ge": 0.0, "Tc": 0.5}, "threshold_shift_V": 0.144, "largest_force_left_eV_per_angstrom": 0.895, "dopants": {"Ge": {"effective_coordination_number": 3.96, "oxygen_bond_angstrom": 1.757, "share_of_its_oxygens_on_Si": 0.0, "share_of_its_oxygens_on_Hf": 0.71}, "Tc": {"effective_coordination_number": 3.96, "oxygen_bond_angstrom": 1.726, "share_of_its_oxygens_on_Si": 0.0, "share_of_its_oxygens_on_Hf": 0.52}}, "Si_O_Si_bridges": 48, "oxygens_on_one_Si": 0, "O_O_bonds": 0}, "structure_from_the_learned_potentials": {"cell_angstrom": [10.5, 10.5, 32.0], "elements": "Si O Si O O O O O O Si O O O O Si Si O Si O Si O O O O Si O Si Si O O Si O O Si Si Si O O O Si O Si O O O Si Si Si Si O O O O O O O O O O O Si Si O O Si O O Si O O O O Hf O O O O O O O O O O O Hf Hf Hf O Hf O O O O O Hf Hf O O Hf O Hf O O O Hf O O O O Hf Hf O O Hf O O O O Hf Hf O O Hf Hf O O Hf O O Hf O O O Hf Hf O O O Hf O Hf O Hf O O O Ge Tc Ge O Tc O O O O O O O O O Tc O O O O O O O O Tc O O Tc O Tc O O", "tags": "111010101100101011100001100001100000100110101101111001101110001000011100111121222112111212221112212122221211222122212111211211122111122112212222111111111111111111111111111111111", "positions_angstrom": [[5.234, 9.524, 11.664], [10.187, 1.104, 10.449], [2.534, 8.878, 11.673], [9.895, 1.526, 6.384], [1.104, 0.761, 19.481], [2.95, 8.216, 5.661], [3.974, 8.836, 12.44], [3.954, 6.67, 9.086], [8.647, 2.326, 12.355], [9.752, 1.201, 12.033], [7.539, 0.433, 5.615], [5.524, 9.154, 5.586], [1.518, 7.629, 11.929], [8.316, 4.594, 8.027], [8.019, 9.304, 11.708], [4.426, 3.384, 8.909], [6.077, 2.782, 12.493], [7.23, 4.532, 9.205], [1.945, 2.187, 10.691], [0.412, 2.685, 6.926], [1.203, 8.597, 7.573], [1.874, 0.763, 8.551], [1.94, 2.366, 6.51], [7.473, 5.928, 10.027], [8.345, 6.133, 11.399], [10.326, 4.081, 6.362], [7.068, 9.426, 6.057], [8.041, 10.284, 8.656], [0.317, 2.795, 8.555], [5.389, 8.649, 10.282], [2.043, 1.45, 12.142], [9.375, 7.399, 7.607], [2.1, 6.208, 7.156], [9.219, 7.242, 5.989], [4.06, 9.236, 6.316], [2.875, 1.327, 7.361], [9.593, 1.429, 15.063], [3.12, 4.274, 8.581], [8.546, 5.795, 5.664], [7.494, 3.366, 11.916], [6.612, 9.5, 12.495], [1.636, 7.568, 6.383], [8.238, 7.702, 11.806], [5.764, 4.244, 8.556], [7.493, 3.35, 10.289], [4.776, 2.118, 11.775], [8.265, 1.59, 6.492], [4.151, 8.259, 9.314], [0.638, 6.882, 10.763], [4.52, 3.032, 10.474], [7.793, 9.944, 10.21], [0.289, 7.352, 5.457], [3.415, 0.221, 6.317], [9.96, 5.914, 11.3], [2.833, 8.837, 10.069], [9.588, 9.929, 8.32], [7.802, 4.915, 12.372], [4.975, 0.583, 11.286], [9.186, 10.212, 12.395], [7.849, 1.303, 8.071], [10.303, 8.498, 8.37], [2.657, 5.803, 8.63], [1.527, 5.984, 9.766], [7.112, 9.356, 7.689], [8.732, 4.411, 6.483], [4.313, 8.902, 7.867], [8.168, 8.371, 5.455], [0.925, 1.674, 9.543], [1.947, 10.334, 12.022], [10.451, 8.088, 9.914], [4.19, 2.051, 8.007], [7.878, 3.098, 5.99], [4.369, 10.058, 21.186], [9.421, 7.382, 17.886], [0.691, 5.761, 22.895], [2.633, 10.427, 17.082], [0.733, 4.249, 26.544], [6.402, 6.783, 18.225], [4.235, 4.25, 26.544], [0.734, 9.498, 26.544], [9.486, 1.84, 24.535], [7.614, 0.527, 18.779], [5.036, 3.362, 22.162], [7.734, 9.497, 26.544], [9.643, 2.134, 22.497], [1.926, 4.847, 21.459], [8.804, 9.156, 17.927], [4.236, 9.498, 26.544], [0.521, 10.012, 21.119], [5.985, 9.815, 24.724], [5.983, 1.842, 24.535], [9.486, 9.815, 24.724], [7.755, 0.604, 22.96], [4.153, 7.858, 19.555], [0.413, 6.757, 19.101], [2.484, 8.348, 26.115], [4.231, 7.058, 26.482], [10.309, 10.176, 17.236], [9.486, 3.098, 26.117], [9.572, 6.404, 20.509], [4.235, 5.683, 25.014], [7.737, 4.249, 26.545], [7.737, 7.056, 26.485], [4.236, 1.808, 26.491], [7.82, 10.135, 21.151], [2.484, 4.567, 24.726], [4.396, 8.288, 22.564], [5.482, 7.898, 15.156], [9.486, 4.562, 24.722], [5.985, 3.098, 26.118], [9.486, 8.347, 26.115], [5.912, 6.28, 20.834], [0.735, 7.056, 26.488], [4.236, 0.436, 25.019], [2.479, 7.094, 24.531], [0.011, 3.968, 14.645], [0.736, 1.807, 26.49], [2.017, 1.913, 15.304], [0.822, 2.879, 19.385], [4.136, 2.759, 19.117], [2.487, 1.845, 24.536], [0.319, 3.346, 21.476], [9.482, 6.905, 22.363], [2.485, 3.1, 26.119], [7.652, 3.085, 22.659], [9.237, 9.248, 19.981], [2.47, 7.61, 22.442], [5.986, 4.566, 24.726], [5.986, 7.091, 24.532], [6.291, 7.504, 22.421], [6.447, 1.373, 20.994], [0.537, 0.66, 22.824], [8.062, 8.492, 22.362], [7.736, 0.433, 25.017], [0.734, 5.685, 25.015], [7.682, 6.015, 22.921], [4.747, 0.704, 22.799], [7.735, 1.806, 26.486], [0.736, 0.435, 25.018], [1.921, 6.703, 20.699], [7.737, 5.682, 25.015], [9.488, 7.091, 24.533], [5.985, 8.348, 26.114], [2.486, 9.819, 24.727], [4.001, 6.681, 17.203], [7.744, 2.5, 16.83], [3.078, 1.595, 16.701], [5.81, 9.331, 15.968], [1.301, 10.094, 18.143], [3.435, 2.044, 12.735], [6.137, 2.161, 22.535], [0.432, 8.376, 22.317], [2.484, 9.529, 21.432], [9.388, 1.002, 20.939], [0.107, 2.842, 17.159], [7.581, 9.438, 16.325], [2.388, 2.607, 18.033], [1.226, 6.374, 17.148], [1.248, 8.678, 19.139], [6.286, 3.152, 19.078], [2.694, 6.159, 16.218], [2.604, 7.094, 14.82], [4.208, 0.938, 19.802], [2.88, 4.52, 15.811], [6.128, 9.094, 20.856], [2.652, 3.175, 20.476], [3.418, 5.707, 22.537], [5.182, 0.136, 15.073], [0.594, 1.72, 12.868], [7.65, 2.267, 18.474], [4.273, 4.939, 19.144], [9.066, 2.949, 19.194], [5.112, 6.49, 19.27], [4.647, 2.101, 17.166], [0.279, 2.538, 15.465], [0.977, 4.813, 19.346], [5.066, 9.316, 17.48]]}, "structure_after_r2SCAN": {"cell_angstrom": [10.5, 10.5, 32.0], "elements": "Si O Si O O O O O O Si O O O O Si Si O Si O Si O O O O Si O Si Si O O Si O O Si Si Si O O O Si O Si O O O Si Si Si Si O O O O O O O O O O O Si Si O O Si O O Si O O O O Hf O O O O O O O O O O O Hf Hf Hf O Hf O O O O O Hf Hf O O Hf O Hf O O O Hf O O O O Hf Hf O O Hf O O O O Hf Hf O O Hf Hf O O Hf O O Hf O O O Hf Hf O O O Hf O Hf O Hf O O O Ge Tc Ge O Tc O O O O O O O O O Tc O O O O O O O O Tc O O Tc O Tc O O", "tags": "111010101100101011100001100001100000100110101101111001101110001000011100111121222112111212221112212122221211222122212111211211122111122112212222111111111111111111111111111111111", "positions_angstrom": [[5.22, 9.524, 11.657], [10.18, 1.092, 10.444], [2.516, 8.881, 11.648], [9.895, 1.526, 6.384], [0.325, 0.47, 19.836], [2.95, 8.216, 5.661], [3.95, 8.84, 12.42], [3.954, 6.67, 9.086], [8.619, 2.293, 12.339], [9.736, 1.178, 12.022], [7.539, 0.433, 5.615], [5.524, 9.154, 5.586], [1.511, 7.628, 11.921], [8.316, 4.594, 8.027], [8.006, 9.288, 11.697], [4.426, 3.384, 8.909], [6.054, 2.784, 12.489], [7.23, 4.526, 9.201], [1.916, 2.195, 10.702], [0.412, 2.685, 6.926], [1.203, 8.597, 7.573], [1.874, 0.763, 8.551], [1.94, 2.366, 6.51], [7.467, 5.919, 10.028], [8.338, 6.118, 11.397], [10.326, 4.081, 6.362], [7.068, 9.426, 6.057], [8.041, 10.284, 8.656], [0.317, 2.795, 8.555], [5.378, 8.648, 10.28], [2.011, 1.447, 12.143], [9.375, 7.399, 7.607], [2.1, 6.208, 7.156], [9.219, 7.242, 5.989], [4.06, 9.236, 6.316], [2.875, 1.327, 7.361], [9.37, 1.144, 15.054], [3.12, 4.274, 8.581], [8.546, 5.795, 5.664], [7.477, 3.35, 11.908], [6.598, 9.481, 12.483], [1.636, 7.568, 6.383], [8.222, 7.685, 11.805], [5.764, 4.244, 8.556], [7.483, 3.342, 10.284], [4.749, 2.116, 11.778], [8.265, 1.59, 6.492], [4.146, 8.257, 9.308], [0.631, 6.876, 10.757], [4.498, 3.026, 10.475], [7.78, 9.94, 10.207], [0.289, 7.352, 5.457], [3.415, 0.221, 6.317], [9.954, 5.907, 11.299], [2.823, 8.838, 10.051], [9.588, 9.929, 8.32], [7.799, 4.897, 12.371], [4.959, 0.583, 11.287], [9.179, 10.186, 12.385], [7.849, 1.303, 8.071], [10.303, 8.498, 8.37], [2.657, 5.803, 8.63], [1.524, 5.981, 9.764], [7.112, 9.356, 7.689], [8.732, 4.411, 6.483], [4.313, 8.902, 7.867], [8.168, 8.371, 5.455], [0.917, 1.67, 9.541], [1.925, 10.334, 11.998], [10.445, 8.084, 9.914], [4.19, 2.051, 8.007], [7.878, 3.098, 5.99], [3.605, 9.784, 21.604], [9.014, 6.889, 18.11], [-0.002, 5.394, 23.227], [1.66, 10.062, 17.371], [-0.009, 3.888, 26.882], [6.142, 6.945, 18.628], [3.492, 3.888, 26.882], [-0.008, 9.137, 26.883], [8.744, 1.479, 24.873], [6.875, -0.001, 19.159], [4.385, 2.992, 22.64], [6.992, 9.136, 26.882], [9.071, 1.791, 22.817], [1.407, 4.483, 21.901], [7.921, 8.434, 18.319], [3.493, 9.137, 26.882], [-0.242, 9.619, 21.43], [5.243, 9.454, 25.063], [5.241, 1.481, 24.873], [8.743, 9.454, 25.062], [6.881, 0.184, 23.308], [3.498, 7.324, 19.496], [-0.133, 6.432, 19.474], [1.742, 7.986, 26.453], [3.489, 6.697, 26.82], [9.309, 9.752, 17.762], [8.743, 2.737, 26.455], [8.989, 6.044, 20.853], [3.493, 5.322, 25.352], [6.994, 3.887, 26.883], [6.995, 6.695, 26.823], [3.494, 1.447, 26.83], [7.036, 9.728, 21.479], [1.742, 4.206, 25.064], [3.657, 7.958, 22.92], [5.137, 7.631, 14.808], [8.743, 4.201, 25.06], [5.243, 2.736, 26.456], [8.743, 7.986, 26.454], [5.265, 6.008, 21.017], [-0.008, 6.695, 26.827], [3.494, 0.075, 25.357], [1.737, 6.732, 24.869], [-0.31, 3.726, 14.8], [-0.007, 1.446, 26.828], [1.683, 1.636, 15.555], [0.322, 2.58, 19.641], [3.664, 2.36, 19.376], [1.744, 1.484, 24.875], [-0.173, 2.91, 21.759], [8.753, 6.53, 22.69], [1.742, 2.738, 26.457], [7.017, 2.691, 23.0], [8.436, 8.78, 20.351], [1.748, 7.303, 22.829], [5.244, 4.204, 25.065], [5.243, 6.73, 24.871], [5.52, 7.114, 22.748], [5.672, 1.024, 21.332], [-0.148, 0.31, 23.172], [7.283, 8.094, 22.69], [6.994, 0.072, 25.355], [-0.008, 5.324, 25.353], [6.938, 5.637, 23.237], [3.976, 0.391, 23.175], [6.993, 1.445, 26.825], [-0.006, 0.074, 25.356], [1.392, 6.303, 21.1], [6.995, 5.321, 25.353], [8.746, 6.729, 24.871], [5.242, 7.987, 26.453], [1.744, 9.458, 25.066], [4.064, 6.181, 17.181], [7.25, 1.761, 17.014], [2.452, 1.1, 17.077], [5.298, 8.978, 15.797], [0.374, 9.769, 18.502], [3.406, 2.038, 12.739], [5.51, 1.776, 22.901], [-0.301, 8.012, 22.663], [1.739, 9.205, 21.833], [8.616, 0.587, 21.375], [-0.341, 2.49, 17.292], [6.895, 8.893, 16.625], [1.875, 2.225, 18.358], [1.33, 6.536, 17.824], [0.504, 8.437, 19.643], [5.85, 2.596, 19.267], [2.434, 5.981, 16.597], [2.222, 6.838, 15.176], [3.458, 0.583, 20.134], [2.153, 4.334, 16.337], [5.31, 8.749, 21.196], [2.226, 3.055, 20.688], [2.826, 5.351, 23.024], [5.144, -0.111, 14.858], [0.562, 1.686, 12.891], [7.17, 1.659, 18.667], [4.18, 4.557, 19.124], [8.6, 2.335, 19.363], [4.746, 6.214, 19.343], [4.066, 1.51, 17.495], [-0.046, 2.289, 15.601], [0.334, 4.49, 19.552], [4.073, 8.983, 16.985]]}, "run_times": ["melt and quench of 2 cells with the learned potential PET-MAD, 64 runs (177 atoms): 2,318 to 9,558 s each on 4 vCPUs (AMD EPYC, Intel Xeon).", "r²SCAN relaxation, 124 runs (177 atoms): 171 to 2,116 s each on 16 vCPUs (AMD EPYC, Intel Xeon).", "HSE06 single point, 3 runs (177 atoms): 938 to 993 s each on 16 vCPUs (AMD EPYC)."]}